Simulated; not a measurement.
{"formula": "MnNi5Rh4", "space_group": "C2/m", "property": "orbital make-up of the electronic states", "method": {"name": "r²SCAN, with Löwdin's projections of the states", "program": "our DFT code", "known_error": "In our tests on 61 crystals, our DFT code and VASP agreed within 0.05 eV on a centre and 1 point on a share nine times in ten, but another choice of orbitals often changes a share by 10 to 60% of itself, and typically moves a centre by 0.1 eV, or by 0.3 for an early metal's d and 0.7 for a metal's p."}, "notes": ["Our DFT code projects the states on free atoms' orbitals, made orthogonal by Löwdin's method, and our own script averages over energy, so counts and shares are approximate.", "A shell's centre is the mean energy of the middle 80% of its filled states, over all its element's atoms, and its marks are the means around their 10% and 90% points. Its count includes its share of the bonds, so a formally empty shell has one too.", "Energies are from the Fermi level, and states are counted down to −12 eV. A shell may have gaps between its marks, so its centre is a mean and needn't be a level. Weight in a distant band can pull a mark far out, and the centre too.", "Densities of states are of both spins, and are converged to about 5%, except beside narrow peaks and in dips. Those at the Fermi level are averaged over about 0.1 eV, so beside a steep edge they take in its tail.", "The rest of the states lies in shells that aren't named, such as most elements' outer s, or in no orbital, as between the atoms. Most metals' empty p shells aren't projected on, so their neighbours' counts and shares take in part of that weight.", "The remaining notes are on the crystal's structure and ground state.", "r²SCAN can give a metal moments that are too large, or that the real one lacks, and can choose the wrong order."], "caution": "The crystal's structure or ground state is in some doubt; see the notes after the results.", "values": {"filled_shells": {"Mn 3d": {"electrons_per_atom": 5.6, "centre_eV": -2.54, "lower_mark_eV": -4.7, "upper_mark_eV": -0.7}, "Ni 3d": {"electrons_per_atom": 8.7, "centre_eV": -2.16, "lower_mark_eV": -4.2, "upper_mark_eV": -0.6}, "Rh 4d": {"electrons_per_atom": 8.3, "centre_eV": -2.87, "lower_mark_eV": -5.1, "upper_mark_eV": -0.5}}, "states_at_the_fermi_level_per_eV_per_atom": 1.09, "mean_states_per_eV_per_atom_in_ranges_from_the_fermi_level": {"−1.5 to 0 eV": 1.78, "−0.3 to 0 eV": 1.3, "0 to 0.3 eV": 0.91, "0 to 1.5 eV": 0.71}, "shares_at_the_fermi_level_percent": {"Ni 3d": 45, "Rh 4d": 43, "Mn 3d": 6, "the rest": 7}, "states_at_the_fermi_level_per_eV_per_atom_of_its_element": {"Mn 3d": 0.6, "Ni 3d": 0.98, "Rh 4d": 1.17}}, "structure": {"cell": {"a": 13.252, "b": 3.668, "c": 5.192, "beta": 101.78}, "sites": [["Mn", "2a", 0, 0, 0], ["Ni", "2c", 0, 0, 0.5], ["Ni", "4i", 0.1992, 0, 0.5998], ["Ni", "4i", 0.4002, 0, 0.2047], ["Rh", "4i", 0.2015, 0, 0.1037], ["Rh", "4i", 0.4005, 0, 0.6863]], "relaxed_in": "r²SCAN", "starting_structure": "a calculated one from the Alexandria database"}, "ground_state": {"method": "r²SCAN", "program": "our DFT code", "energy_above_hull_meV_per_atom": 58, "magnetic_order": "ferromagnetic"}, "notes_on_the_results": {"notes": ["Within 1.5 eV of the Fermi level the density of states, per eV and atom and averaged over about 0.1 eV, is highest (2.15) at −1.35 eV. Within 1.5 eV of the Fermi level it is lowest (0.38) at +1.40 eV.", "The remaining notes are on the crystal's structure and ground state.", "The ground state leaves out spin–orbit coupling, which is strong on Rh, and can change or remove the moments, and with them the order and any gap."]}, "run_times": {"this_property": ["Our DFT code, r²SCAN single point with density of states (10 atoms, 700 k-points, 4,693-point k-mesh for the density of states, spin-polarised): 5.0 min on 16 vCPUs (Intel Xeon)."]}}